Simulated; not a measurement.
{"formula": "La2(CN2)NI", "space_group": "Cmmm", "property": "relaxed structure and formation energy", "method": {"name": "r²SCAN", "program": "dft", "known_error": "On compounds other than oxides and halides in our tests, it missed measured formation enthalpies by 0.06 eV per atom and volumes by 1.6% on average. Its competing phases and elements may have used any of our builds. Put on one zero, their energies agreed within 0.13 meV per atom in nine of ten, but about one magnetic run in fifty ended in another state."}, "notes": ["A learned potential took the relaxation's first steps, and DFT finished it. No distortion of lower symmetry was looked for, except any that an order of spins or orbitals brings, so the crystal may be unstable against one.", "The values with spin–orbit coupling rest on a further run, with no atom moved. All the others leave it out.", "The hull is built from a list of measured and predicted phases of these elements, in the same method. Most of those were relaxed by a learned potential and then loosely by DFT, which in a few left the potential's cell as it was.", "A label such as La1 counts that element's sites, in the structure's order.", "Our list of phases has no other structure of this formula, so none was compared.", "The gap in r²SCAN is typically 20 to 30% too narrow, by our tests."], "structure": {"cell": {"a": 9.835, "b": 13.999, "c": 4.022}, "sites": [["La", "4g", 0.2233, 0, 0], ["La", "4j", 0, 0.3662, 0.5], ["C", "4e", 0.25, 0.25, 0], ["N", "4h", 0.3494, 0, 0.5], ["N", "8p", 0.1756, 0.3209, 0], ["I", "4j", 0, 0.1293, 0.5]], "relaxed_in": "r²SCAN", "before_relaxation": {"source": "a calculated one, made by putting other elements into a structure from the Materials Project or the Crystallography Open Database and relaxing it with the learned potential PET-OMat", "space_group": "Cmmm", "cell": {"a": 9.911, "b": 13.983, "c": 4.021}, "sites": [["La", "4g", 0.2251, 0, 0], ["La", "4j", 0, 0.3668, 0.5], ["C", "4e", 0.25, 0.25, 0], ["N", "4h", 0.3505, 0, 0.5], ["N", "8p", 0.1752, 0.3212, 0], ["I", "4j", 0, 0.1284, 0.5]]}}, "values": {"formation_energy_eV_per_atom": -1.393, "energy_above_hull_meV_per_atom": 0, "cohesive_energy_eV_per_atom": 5.84, "band_gap_eV": 1.89, "gap_is_direct": false, "least_direct_gap_eV": 2.46, "density_g_per_cm3": 5.5, "volume_Å3_per_atom": 19.78, "magnetic_order": "none", "formation_energy_with_spin_orbit_eV_per_atom": -1.39, "band_gap_with_spin_orbit_eV": 1.89, "least_direct_gap_with_spin_orbit_eV": 2.45, "dimensions_of_bonding": 3, "is_polar": false, "nearest_neighbours_Å": {"C–N": 1.23, "La–N": 2.36, "La–I": 3.32}, "neighbours": {"La1": "4 N (2 at 2.36 and 2 at 2.70 Å, the nearest two 117° apart) and 4 I at 3.49 Å", "La2": "6 N (2 at 2.39 and 4 at 2.73 Å, the nearest two 77° apart) and 1 I at 3.32 Å", "C": "2 N at 1.23 Å (180° apart)", "N1": "4 La (2 at 2.36 and 2 at 2.39 Å)", "N2": "1 C at 1.23 Å and 3 La (1 at 2.70 and 2 at 2.73 Å)", "I": "5 La (1 at 3.32 and 4 at 3.49 Å)"}, "shortest_distances_of_other_pairs_Å": {"La–C": 3.51, "La–La": 3.75}, "lowest_mixture_of_other_formulas": [{"formula": "La2(CN2)3", "space_group": "C2/m", "share_of_atoms": 0.524, "formation_energy_eV_per_atom": -0.923, "structure_is_by_analogy": true}, {"formula": "La2NI3", "space_group": "P-1", "share_of_atoms": 0.286, "formation_energy_eV_per_atom": -1.859, "structure_is_by_analogy": true}, {"formula": "LaN", "space_group": "I4mm", "share_of_atoms": 0.191, "formation_energy_eV_per_atom": -1.531, "structure_is_from": "our own calculations"}], "energy_above_that_mixture_meV_per_atom": -87}, "notes_on_the_results": {"notes": ["Through its 4 N and 4 I, La1 shares faces with 3 La, edges with 6 La, and corners with 4 La. Through its 6 N and 1 I, La2 shares edges with 7 La, and corners with 4 La. That count leaves out C.", "The formation energy is relative to double hcp La, graphite, N₂ molecules and solid I₂.", "The LaN in the mixture lies 12 meV per atom below a measured form, which is in space group Fm-3m (COD 1537959).", "The relaxed crystal is itself among the listed phases, one built by analogy with a form of La₂CN₃Cl.", "No moments survive from a start with parallel spins.", "The band gap is indirect, from the zone-boundary point k = (0, 0, 0.5) to the zone-boundary point k = (0, 1, 0). The least direct gap lies at a point near k = (0, 0, 0.39). Here k is in the reciprocal axes of the conventional cell."]}, "run_times": {"relaxation_and_ground_state": ["r²SCAN single point, 3 runs (14 atoms): from 13 s (24 k-points) to 34 s (40 k-points, spin-polarised) on 4 vCPUs (Intel Xeon), summing to 73 s.", "r²SCAN relaxation (14 atoms, 40 k-points, 5 steps): 21 s on 4 vCPUs (Intel Xeon).", "r²SCAN single point with band energies (14 atoms, 40 k-points, bands at 64 k-points): 6 s on 16 vCPUs (AMD EPYC).", "r²SCAN single point with band energies, 2 runs (14 atoms, 40 k-points): 25 s (bands at 24 k-points) and 27 s (bands at 15 k-points) on 4 vCPUs (Intel Xeon).", "r²SCAN+SOC single point with band energies (14 atoms, 24 k-points, bands at 13 k-points): 20 s on 16 vCPUs (Intel Xeon).", "Together these used 17 vCPU-minutes."]}}